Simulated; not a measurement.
{"formula": "Ba2PdO2F2", "space_group": "I4/mmm", "property": "plasma frequency and Fermi velocity", "method": {"name": "r²SCAN", "program": "The DFT code and BoltzTraP2 26.3.1", "known_error": "In our tests on 28 metals, its plasma frequencies missed the measured ones by 13% in the median and were mostly too high, most of all in the magnets Fe and FeSn, at 1.7 and 2.6 times the measured."}, "notes": ["BoltzTraP2 interpolated the bands from 387 irreducible k-points. The sums over the Fermi surface are at 300 K, without spin–orbit coupling. The plasma frequency is Drude's, unscreened. All electrons are taken to have one mean free path λ, which isn't calculated. Correlations that make electrons heavier are left out.", "These are the figures of the magnetic order that is given, and can change much with that order.", "The remaining notes are on the crystal's structure and ground state.", "Without a U, r²SCAN can turn an insulating oxide or halide with moments into a metal.", "r²SCAN can give a metal moments that are too large, or that the real one lacks, and can choose the wrong order."], "caution": "Some of these results are doubtful; see the notes after them.", "structure": {"cell": {"a": 4.158, "c": 14.028}, "sites": [["Ba", "4e", 0, 0, 0.3653], ["Pd", "2a", 0, 0, 0], ["O", "4c", 0, 0.5, 0], ["F", "4d", 0, 0.5, 0.25]], "relaxed_in": "r²SCAN", "starting_structure": "a measured one from the Crystallography Open Database"}, "values": {"plasma_frequency_eV": 2.04, "rms_fermi_velocity_1e5_m_per_s": 2.67, "resistivity_times_mean_free_path_1e-16_ohm_m2": 49.4, "lowest_plasma_frequency_eV": 0.05, "highest_plasma_frequency_eV": 2.5, "resistivity_times_mean_free_path_along_best_axis_1e-16_ohm_m2": 33.0, "resistivity_times_mean_free_path_along_worst_axis_1e-16_ohm_m2": null, "spin_polarisation_of_current_percent": -6}, "ground_state": {"method": "r²SCAN", "program": "dft", "energy_above_hull_meV_per_atom": 66, "magnetic_order": "ferromagnetic", "kind_of_order_is_decided_in_this_method": false}, "notes_on_the_results": {"notes": ["The plasma frequency is 2.50 eV in the ab plane and 0.05 along c, with a root mean square of 2.04.", "The resistivity times λ is 33.0 × 10⁻¹⁶ Ω m² in the ab plane and 13000 along c, with a harmonic mean of 49.4. A product of over 999 isn't given as a value, since it is only rough, and the k-mesh's noise can make it far too low.", "The mean plasma frequency is 1.40 eV for the majority spin and 1.49 eV for the minority spin, which add in squares. In these sums the two spins have 0.10 and 0.29 states per eV and atom, with root-mean-square velocities of 3.60 and 2.26 × 10⁵ m/s. With one relaxation time, the current's spin polarisation is 6%, in favour of the minority spin.", "A plasma frequency under 0.2 eV may be mostly the k-mesh's noise."]}, "run_times": {"this_property": ["r²SCAN single point with band energies, 5 runs (7 atoms, 800 k-points, spin-polarised): from 11 s (bands at 65 k-points) to 31 s (bands at 320 k-points) on 16 vCPUs (AMD EPYC), summing to 1.8 min.", "BoltzTraP2, band interpolation and Boltzmann transport, 3 runs (7 atoms, 8 bands): from 6 s (65 irreducible k-points) to 6 s (387 irreducible k-points) on 4 vCPUs (AMD EPYC), summing to 18 s.", "Together these used 29 vCPU-minutes."]}}